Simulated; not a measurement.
{"formula": "Ti6Ga2N", "space_group": "P4/mmm", "property": "Bader charges", "method": {"name": "r²SCAN, with Bader's analysis of the density", "program": "our DFT code", "known_error": "In our tests on over 100 crystals, our DFT code's and VASP's mean charges of an element differed by 0.01 e in the median, and by about 0.3 e at most, in perchlorates, where our DFT code's match a calculation with all the electrons."}, "notes": ["Sites are numbered by element in the order of the structure's list, and are given only where an element's atoms differ by 0.05 e or more.", "A Bader charge is not an oxidation state: in a salt it's usually smaller, and in an alloy it also counts how the atoms share the space.", "Our own script averages the atoms' charges, and gives any maximum of the density on a bond between two like atoms of a non-metal or metalloid to those atoms.", "Electrons between the atoms, as in an electride, count as an atom's unless the density has a maximum there.", "The remaining notes are on the crystal's structure and ground state.", "r²SCAN can give a metal moments that are too large, or that the real one lacks, and can choose the wrong order."], "values": {"mean_charges_e": {"Ti": 0.89, "Ga": -1.66, "N": -2.03}, "charges_of_unlike_sites_e": {"Ti1": 0.52, "Ti2": 1.26, "Ti3": 0.9}, "mean_basin_volumes_Å3": {"Ti": 12.5, "Ga": 23.5, "N": 11.5}}, "structure": {"cell": {"a": 4.098, "c": 7.951}, "sites": [["Ti", "2e", 0, 0.5, 0.5], ["Ti", "2f", 0, 0.5, 0], ["Ti", "2g", 0, 0, 0.2622], ["Ga", "2h", 0.5, 0.5, 0.253], ["N", "1a", 0, 0, 0]], "relaxed_in": "r²SCAN", "starting_structure": "a calculated one, made by putting other elements into a structure from the Materials Project or the Crystallography Open Database and relaxing it with the learned potential PET-OMat"}, "ground_state": {"method": "r²SCAN", "program": "our DFT code", "energy_above_hull_meV_per_atom": 54, "magnetic_order": "antiferromagnetic"}, "run_times": {"this_property": ["Our DFT code, r²SCAN single point with Bader charges (18 atoms, 324 k-points, spin-polarised): 32 s on 16 vCPUs (AMD EPYC)."]}}